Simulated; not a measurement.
{"formula": "ZnCr2Se4", "space_group": "Fd-3m", "property": "relaxed structure and ground state", "method": {"name": "PBEsol", "program": "dft", "in_general": "The crystal is relaxed with density functional theory in a plane-wave PAW code, using PBEsol, a GGA functional, with spin. DFT starts from a learned potential's guess (PET-MAD or PET-OMat) where that lies near the starting structure, and from the starting structure too where the guess goes far. A few collinear magnetic orders are tried wherever a moment survives, and the relaxation keeps the starting symmetry unless such an order lowers it. All this is at 0 K, for perfectly ordered crystals, without zero-point energy, spin–orbit coupling, a Hubbard U or long-range dispersion forces."}, "structure": {"origin_choice": 2, "cell": {"a": 10.391}, "sites": [["Zn", "8a", 0.125, 0.125, 0.125], ["Cr", "16d", 0.5, 0.5, 0.5], ["Se", "32e", 0.2599, 0.2599, 0.2599]], "relaxed_in": "PBEsol", "starting_structure": "a calculated one from the Materials Project", "before_relaxation": {"space_group": "Fd-3m", "origin_choice": 2, "cell": {"a": 10.542}, "sites": [["Zn", "8a", 0.125, 0.125, 0.125], ["Cr", "16d", 0.5, 0.5, 0.5], ["Se", "32e", 0.2596, 0.2596, 0.2596]]}}, "values": {"volume_Å3_per_atom": 20.03, "density_g_per_cm3": 5.75, "formation_energy_eV_per_atom": -0.539, "band_gap_eV": 0.53, "least_direct_gap_eV": 0.6, "magnetic_order": "antiferromagnetic", "net_spin_moment_μB_per_formula_unit": 0.0, "largest_atomic_spin_moment_μB": 2.69}, "notes_on_the_results": {"notes": ["Relaxed ZnCr₂Se₄: space group Fd-3m, 14 atoms in the primitive cell, 20.03 Å³ per atom, 5.75 g/cm³", "Neighbours: Zn has 4 Se at 2.43 Å [ZnSe₄ tetrahedron]. Cr has 6 Se at 2.50 Å [CrSe₆ octahedron, angles 85 to 95°]. Se has 1 Zn at 2.43 Å and 3 Cr at 2.50 Å. The shortest Cr–Cr distance is 3.67 Å.", "Formation energy: −0.539 eV per atom, from hcp Zn (space group P6_3/mmc), bcc Cr (space group Im-3m) and trigonal Se (space group P3_121).", "Magnetism: antiferromagnetic, with no net moment. Spins are opposed in 1/3 of the Cr–Cr pairs at 3.67 Å. The spins form (100) layers 2.6 Å apart, two up and two down. The moments within atomic spheres, whose radii are about 0.4 of each atom's shortest bond and so grow with it, are Cr ±2.69; Se ±0.07 and ±0.02 μB.", "This is the lowest state found from seven collinear starts. On the structure relaxed from parallel spins, rougher runs with fewer k-points give the states these energies in meV per Cr, by the share of Cr–Cr pairs that are opposed: parallel, 0; this order (1/3 at 3.68 Å and 2/3 at 7.36 Å), +0.2; half at 3.68 Å and 2/3 at 7.36 Å, +10.5; 2/3 at 3.68 Å and 2/3 at 7.36 Å, +21. With each relaxed and with the full k-points, this state lies 3.2 meV per Cr below parallel spins. The list leaves out further states, from +26 up. In the list, the state at 0 is a metal.", "This order strains the crystal by up to 0.3% and shifts atoms by up to 0.02 Å, which is averaged out in the structure above.", "Band gap (PBEsol): 0.53 eV, indirect. The least direct gap is 0.60 eV. That is in the zone of the magnetic cell, which is twice as large as the crystal's primitive cell and folds its bands."]}, "run_times": {"this_calculation": ["PBEsol single point, 11 runs: from 4 s (14 atoms, 5×5×5 k-mesh, light settings) to 46 s (28 atoms, 64 k-points, spin-polarised, light settings) on 4 vCPUs, summing to 3.1 min.", "PBEsol single point, 2 runs (28 atoms, spin-polarised): 20 s (64 k-points, light settings) and 36 s (216 k-points) on 16 vCPUs.", "PBEsol relaxation, 2 runs (spin-polarised, 5 steps): 8 s (14 atoms, 5×5×5 k-mesh) and 17 s (28 atoms, 36 k-points) on 16 vCPUs.", "PBEsol single point with band energies, 2 runs (28 atoms, 216 k-points, spin-polarised): 79 s (bands at 47 k-points) and 79 s (bands at 6 k-points) on 16 vCPUs (Intel Xeon).", "Together these used 76 vCPU-minutes."]}}